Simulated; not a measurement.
{"formula": "ScZr3C2S2", "space_group": "P3m1", "property": "Bader charges", "method": {"name": "r²SCAN, with Bader's analysis of the density", "program": "our DFT code", "known_error": "In our tests on over 100 crystals, our DFT code's and VASP's mean charges of an element differed by 0.01 e in the median, and by about 0.3 e at most, in perchlorates, where our DFT code's match a calculation with all the electrons."}, "notes": ["A Bader charge is not an oxidation state: in a salt it's usually smaller, and in an alloy it also counts how the atoms share the space.", "Our own script averages the atoms' charges, and gives any maximum of the density on a bond between two like atoms of a non-metal or metalloid to those atoms.", "Electrons between the atoms, as in an electride, count as an atom's unless the density has a maximum there."], "structure": {"cell": {"a": 3.429, "c": 12.149}, "sites": [["Sc", "1a", 0, 0, 0], ["Zr", "1a", 0, 0, 0.2955], ["Zr", "1b", "1/3", "2/3", 0.4972], ["Zr", "1b", "1/3", "2/3", 0.7986], ["C", "1c", "2/3", "1/3", 0.3965], ["C", "1c", "2/3", "1/3", 0.8975], ["S", "1a", 0, 0, 0.6479], ["S", "1b", "1/3", "2/3", 0.1474]], "relaxed_in": "r²SCAN", "starting_structure": "a calculated one from the Open Quantum Materials Database"}, "values": {"mean_charges_e": {"Sc": 1.7, "Zr": 1.85, "C": -2.21, "S": -1.41}, "mean_basin_volumes_Å3": {"Sc": 9.9, "Zr": 12.7, "C": 15.9, "S": 22.0}}, "ground_state": {"method": "r²SCAN", "program": "our DFT code", "energy_above_hull_meV_per_atom": 21, "magnetic_order": "none"}, "run_times": {"this_property": ["Our DFT code, r²SCAN single point with Bader charges (8 atoms, 784 k-points): 20 s on 4 vCPUs (AMD EPYC)."]}}